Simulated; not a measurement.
{"formula": "Ba2Mn3(SeO3)6", "space_group": "P2_1/c", "property": "orbital make-up of the electronic states", "method": {"name": "r²SCAN+U (U = 1.7 eV on Mn), with Löwdin's projections of the states", "program": "our DFT code", "known_error": "In our tests on eleven compounds of Cr to Ni, VASP's U, which acts on other orbitals than our DFT code's, gave the d states 1 to 9 points more of the valence edge, in one made the lowest empty state another band's, and moved the d states' centre up by up to 0.4 eV and the anion's p down by up to 0.6 in the five where those were compared, while another choice of orbitals often changes a share by 10 to 60% of itself."}, "notes": ["Our DFT code projects the states on free atoms' orbitals, made orthogonal by Löwdin's method, and our own script averages over energy, so counts and shares are approximate.", "A shell's centre is the mean energy of the middle 80% of its filled states, over all its element's atoms, and its marks are the means around their 10% and 90% points. Its count includes its share of the bonds, so a formally empty shell has one too.", "What a shell has below the lowest energy that is counted, as in the 2s bands of N, O and F, is left out, so its count can be short.", "Energies are from the valence-band top, and states are counted down to −12 eV, or −17 for Ba 5p. A shell may have gaps between its marks, so its centre is a mean and needn't be a level. Weight in a distant band can pull a mark far out, and the centre too.", "The U lowers the filled states of the shell that it acts on and raises the empty ones, so these figures depend on its size.", "The shares of the highest filled and the lowest empty state are means over any states that are degenerate with them. Those within 0.3 eV can differ, since a flatter band nearby can outweigh that state.", "The rest of the states lies in shells that aren't named, such as most elements' outer s, or in no orbital, as between the atoms. Most metals' empty p shells aren't projected on, so their neighbours' counts and shares take in part of that weight.", "The empty d shell of Ba is projected on for the shares, and not for the counts.", "The d shell of Ba is wide enough to take in part of the neighbours' states, so its weight in the filled states can be too high.", "These states are calculated without spin–orbit coupling, which would split Ba 5p and Se 4p.", "The remaining notes are on the crystal's structure and ground state.", "In our tests on oxides of divalent Mn or Ni, the gap in r²SCAN with a U was mostly too narrow, by up to 1.8 eV.", "r²SCAN+U can choose the wrong magnetic order, or give one to a crystal that really has none."], "caution": "The crystal's structure or ground state is in some doubt; see the notes after the results.", "structure": {"cell": {"a": 5.49, "b": 9.097, "c": 17.79, "beta": 94.57}, "sites": [["Ba", "4e", 0.0195, 0.1648, 0.7965], ["Mn", "2a", 0, 0, 0], ["Mn", "4e", 0.4849, 0.5002, 0.8355], ["Se", "4e", 0.0089, 0.1405, 0.568], ["Se", "4e", 0.4963, 0.1481, 0.187], ["Se", "4e", 0.4999, 0.7042, 0.5466], ["O", "4e", 0.0908, 0.1823, 0.0793], ["O", "4e", 0.1382, 0.6078, 0.8533], ["O", "4e", 0.2378, 0.6375, 0.5769], ["O", "4e", 0.261, 0.5997, 0.2533], ["O", "4e", 0.2837, 0.0675, 0.2398], ["O", "4e", 0.2816, 0.0435, 0.5825], ["O", "4e", 0.2958, 0.0681, 0.9322], ["O", "4e", 0.3956, 0.1821, 0.3788], ["O", "4e", 0.4449, 0.1744, 0.7187]], "relaxed_in": "r²SCAN+U (U = 1.7 eV on Mn)", "starting_structure": "a measured one from the Crystallography Open Database"}, "values": {"filled_shells": {"Ba 5p": {"electrons_per_atom": 5.9, "centre_eV": -11.14, "lower_mark_eV": -11.9, "upper_mark_eV": -9.9}, "Mn 3d": {"electrons_per_atom": 5.0, "centre_eV": -3.32, "lower_mark_eV": -6.1, "upper_mark_eV": -0.8}, "Se 4p": {"electrons_per_atom": 2.1, "centre_eV": -5.63, "lower_mark_eV": -7.1, "upper_mark_eV": -2.0}, "O 2p": {"electrons_per_atom": 4.9, "centre_eV": -3.56, "lower_mark_eV": -6.9, "upper_mark_eV": -1.5}}, "shares_within_0.3_eV_of_the_valence_band_top_percent": {"Mn 3d": 53, "O 2p": 41, "Se 4p": 1, "the rest": 4}, "shares_within_0.3_eV_of_the_conduction_band_bottom_percent": {"Mn 3d": 50, "O 2p": 36, "Se 4p": 6, "the rest": 8}, "shares_of_the_highest_filled_state_percent": {"Mn 3d": 51, "O 2p": 43, "Se 4p": 1, "the rest": 4}, "shares_of_the_lowest_empty_state_percent": {"Mn 3d": 51, "O 2p": 34, "Se 4p": 6, "the rest": 8}}, "ground_state": {"method": "r²SCAN+U", "program": "our DFT code", "energy_above_hull_meV_per_atom": 0, "magnetic_order": "antiferromagnetic"}, "notes_on_the_results": {"notes": ["The highest energy at which Ba 5p holds most of the states is −10.65 eV, and the next band begins 3.35 eV above that.", "The remaining notes are on the crystal's structure and ground state.", "The electrons with a U may settle in several states, and this is the lowest that a search found in this cell."]}, "run_times": {"this_property": ["Our DFT code, r²SCAN+U single point with density of states, 2 runs (116 atoms, 3×3×3 k-mesh, 120-point k-mesh for the density of states, spin-polarised): 18 to 31 min each on 32 vCPUs.", "Of these, the runs added for the analysis of the shells (methods run: r²SCAN+U) used 9.7 vCPU-hours.", "Of these, the runs added for the analysis of the band edges (methods run: r²SCAN+U) used 16 vCPU-hours.", "A calculation may also rest on runs that weren't added for it."]}}